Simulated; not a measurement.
{"formula": "Mg2TeSe", "space_group": "P3m1", "property": "lattice thermal conductivity", "of": {"temperature_K": 300}, "method": {"name": "the phonons' Boltzmann equation with three-phonon, four-phonon and isotope scattering, and wave-like tunnelling between branches, on forces from r²SCAN+rVV10", "program": "The DFT code, phono3py 4.13 and FourPhonon 1.3, with our own scripts for the force constants", "known_error": "In our test of r²SCAN near 300 K on 44 crystals that are bonded in three dimensions, it lay typically 13% above single crystals' measured values and 50% above polycrystals', and one in ten was off by a factor of 2."}, "notes": ["Te and Se are ordered here on sites with like surroundings, over which a real sample may mix them at random. The conductivity is the ordered model's. Scattering by disorder is left out, so the disordered alloy's may be several times lower, above all where it mixes unlike masses.", "The conductivity is a mean over directions, for the perfect lattice as it is at 0 K, whether or not that survives to this temperature.", "The force constants were fitted to the forces in 150 randomly displaced supercells, with Born charges found by perturbation theory with r²SCAN.", "The strongest bonds set the cubic forces' share, which says little of a loosely held atom.", "The carriers' medians are weighted by the heat that each mode carries, and that of the free path needn't be the product of the other two. These medians follow whichever modes still carry the heat, so more scattering can raise them.", "Branches are counted from the lowest at each wavevector.", "The phonons' mesh has 3,971 wavevectors, and a listed mode's share of the heat is that of all its equivalent wavevectors together. The modes nearest Γ also stand for the longer waves that the mesh misses, so their shares, and those of the lowest frequencies, depend on the mesh. The four-phonon rates are sampled at random, so the lifetime and share of a mode that is scattered mostly that way can be far off.", "The grains' walls are taken to scatter every phonon. The values by axis within one grain include tunnelling.", "An element's sites are numbered in the order in which the structure lists them.", "Wavevectors q are in the reciprocal axes of the conventional cell.", "The values leave out spin–orbit coupling.", "The remaining notes are on the crystal's structure and ground state.", "The gap in r²SCAN+rVV10 is typically 20 to 30% too narrow, by our tests.", "With spin–orbit coupling a gap in r²SCAN+rVV10 is usually too narrow, so it needn't be nearer the real one than the gap without."], "caution": "The crystal's structure or ground state is in some doubt; see the notes after the results.", "structure": {"cell": {"a": 4.38, "c": 7.116}, "sites": [["Mg", "1a", 0, 0, 0], ["Mg", "1b", "1/3", "2/3", 0.4598], ["Te", "1a", 0, 0, 0.6073], ["Se", "1b", "1/3", "2/3", 0.0989]], "relaxed_in": "r²SCAN+rVV10", "starting_structure": "a calculated one from the Alexandria database"}, "values": {"conductivity_W_per_m_K": 12, "conductivity_by_axis_W_per_m_K": {"a": 12, "b": 12, "c": 10}, "isotopically_pure_conductivity_W_per_m_K": 12, "conductivity_in_100_nm_grains_W_per_m_K": 6.0, "conductivity_by_axis_within_one_100_nm_grain_W_per_m_K": {"a": 6.7, "b": 6.7, "c": 4.7}, "frequency_below_which_heat_is_carried_in_100_nm_grains_cm-1": {"50%": 58, "90%": 101}, "percent_of_heat_by_the_lowest_three_branches_in_100_nm_grains": 65, "lattice_thermal_diffusivity_mm2_per_s": 8.9, "isochoric_heat_capacity_MJ_per_m3_K": 1.3, "heat_carriers": {"median_free_path_nm": 76, "median_speed_km_per_s": 1.9, "median_lifetime_ps": 40, "percent_of_heat_capacity_that_carries_half_the_heat": 2.9}, "frequency_below_which_heat_is_carried_cm-1": {"50%": 44, "90%": 86}, "percent_of_heat_by_frequency_cm-1": {"0 to 20": 20, "20 to 40": 25, "40 to 60": 25, "60 to 80": 17, "80 to 100": 7, "100 to 120": 3, "over 120": 3}, "percent_of_heat_by_branch": {"1": 22, "2": 31, "3": 23, "4": 11, "5": 10, "6": 1, "7 to 12": 1}, "modes_that_carry_the_most_heat": [{"branch": 3, "at": "q = (1/19, 0, 0)", "equivalent_wavevectors": 6, "frequency_cm-1": 20, "speed_km_per_s": 4.2, "lifetime_ps": 290, "percent_of_heat": 4.4}, {"branch": 2, "at": "q = (1/19, 0, 0)", "equivalent_wavevectors": 6, "frequency_cm-1": 9, "speed_km_per_s": 2.0, "lifetime_ps": 560, "percent_of_heat": 1.9}, {"branch": 2, "at": "q = (1/19, 0, 1/11)", "equivalent_wavevectors": 6, "frequency_cm-1": 13, "speed_km_per_s": 2.4, "lifetime_ps": 400, "percent_of_heat": 1.7}, {"branch": 3, "at": "q = (0, 0, 1/11)", "equivalent_wavevectors": 2, "frequency_cm-1": 19, "speed_km_per_s": 4.5, "lifetime_ps": 290, "percent_of_heat": 1.7}, {"branch": 3, "at": "q = (0, 1/19, 1/11)", "equivalent_wavevectors": 6, "frequency_cm-1": 26, "speed_km_per_s": 4.1, "lifetime_ps": 130, "percent_of_heat": 1.6}, {"branch": 2, "at": "q = (0, 1/19, 1/11)", "equivalent_wavevectors": 6, "frequency_cm-1": 13, "speed_km_per_s": 2.5, "lifetime_ps": 320, "percent_of_heat": 1.4}, {"branch": 3, "at": "q = (1/19, 1/19, 1/11)", "equivalent_wavevectors": 12, "frequency_cm-1": 37, "speed_km_per_s": 3.8, "lifetime_ps": 80, "percent_of_heat": 1.4}, {"branch": 3, "at": "q = (1/19, 0, 1/11)", "equivalent_wavevectors": 6, "frequency_cm-1": 25, "speed_km_per_s": 4.0, "lifetime_ps": 110, "percent_of_heat": 1.2}], "heat_capacity_weighted_anharmonic_linewidth_percent_of_frequency": 0.9, "cubic_forces_at_classical_thermal_displacements_percent_of_harmonic": 23, "four_phonon_percent_of_heat_carrying_phonons_scattering": 17, "tunnelling_percent_of_conductivity": 0}, "ground_state": {"method": "r²SCAN+rVV10", "program": "dft", "energy_above_hull_meV_per_atom": 35, "magnetic_order": "none"}, "notes_on_the_results": {"notes": ["The conductivity would be 24% higher without four-phonon scattering, and 4% lower in the relaxation-time approximation.", "Our own correction for the longest sound waves, which phono3py's mesh samples poorly, gives 8% of the conductivity.", "By the fitted force constants, the lowest optical mode at Γ is 49 cm⁻¹, moving the atoms mostly perpendicular to c, with 45% of its kinetic energy on Se, 35% on Te and 20% on Mg (14% on Mg1); and the lowest mode of the waves that double the cell, at A, is 32 cm⁻¹, moving the atoms mostly perpendicular to c, with 74% of its kinetic energy on Te and 16% on Mg (14% on Mg2). Under 40 cm⁻¹ the fit can be off by tens of cm⁻¹, and can hide a weak instability. A mode can be low because its atoms are heavy, so these shares needn't show which atom is held most loosely.", "A separate calculation of its harmonic spectrum, by frozen waves, found no imaginary mode at its own wavevectors.", "The remaining notes are on the crystal's structure and ground state.", "Another structure of this formula, one from Alexandria in space group I-42d, lies 12 meV per atom below the crystal."]}, "run_times": {"this_property": ["Drawing of randomly displaced supercells: 1 s on 4 vCPUs (AMD EPYC).", "r²SCAN+rVV10 single point, 84 runs: from 7 s (24 atoms, 12 k-points) to 19 s (32 atoms, 18 k-points) on 16 vCPUs (AMD EPYC), summing to 14 min.", "r²SCAN+rVV10 single point, 70 runs: from 9 s (16 atoms, 2×2×2 k-mesh) to 24 s (20 atoms, 16 k-points) on 4 vCPUs (AMD EPYC), summing to 18 min.", "r²SCAN DFPT permittivity and Born charges with their ground state (4 atoms, 144 k-points, further k-points of its own for the field's response): 37 s on 4 vCPUs (AMD EPYC).", "phono3py and FourPhonon, phonon Boltzmann transport with three-phonon scattering and randomly sampled four-phonon processes, after a fit of force constants to given forces (4 atoms, 3,971 three-phonon q-points): 4.9 min on 16 vCPUs (AMD EPYC).", "Together these used 6.4 vCPU-hours."]}}